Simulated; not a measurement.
{"formula": "Li2B2Se5", "space_group": "C2/c", "property": "elastic stiffness", "method": {"name": "r²SCAN, from the stresses under strains of about 1% with the atoms relaxed, at 0 K", "program": "dft", "known_error": "In our tests of r²SCAN on semiconductors and insulators without moments, the bulk modulus was typically 6% from the measured one (167 crystals), and the shear modulus 4%, mostly too high (57)."}, "notes": ["The constants are the independent ones, in Voigt's notation, with x along a and y in the plane of a and b.", "The first three moduli are a polycrystal's, as Hill's means of Reuss's and Voigt's bounds, and they give the sound speeds and the Debye temperature. The hydrostatic bulk modulus is a single crystal's, in the limit of zero pressure. The minimum conductivity is Cahill's estimate of what vibrations alone would carry in the same solid fully disordered, at high temperature, and isn't the crystal's.", "An elastically stable crystal can still have unstable vibrations.", "The remaining notes are on the crystal's structure and ground state.", "The gap in r²SCAN is typically 20 to 30% too narrow, by our tests."], "values": {"bulk_modulus_GPa": 45.8, "shear_modulus_GPa": 32.1, "young_modulus_GPa": 78.1, "poisson_ratio": 0.22, "elastically_stable": true, "elastic_constants_GPa": {"C11": 86.0, "C12": 29.8, "C13": 22.6, "C22": 74.1, "C23": 27.5, "C33": 98.8, "C44": 40.3, "C55": 30.8, "C66": 39.5, "C15": -4.7, "C25": 9.3, "C35": 13.0, "C46": 12.6}, "density_g_per_cm3": 4.27, "hydrostatic_bulk_modulus_GPa": 45.1, "bulk_modulus_bounds_GPa": [45.1, 46.5], "shear_modulus_bounds_GPa": [30.2, 34.1], "universal_anisotropy_index": 0.67, "bulk_over_shear_modulus": 1.43, "young_moduli_along_x_y_z_GPa": [69.2, 57.4, 82.7], "linear_compressibilities_along_x_y_z_per_TPa": [6.51, 8.95, 6.74], "longitudinal_sound_speed_km_per_s": 4.56, "transverse_sound_speed_km_per_s": 2.74, "mean_sound_speed_km_per_s": 3.03, "debye_temperature_K": 341, "minimum_lattice_thermal_conductivity_W_per_m_K": 0.8}, "structure": {"cell": {"a": 10.71, "b": 5.333, "c": 12.472, "beta": 109.99}, "sites": [["Li", "8f", 0.1237, 0.0207, 0.4323], ["B", "8f", 0.141, 0.4475, 0.7077], ["Se", "4e", 0, 0.7543, 0.25], ["Se", "8f", 0.0655, 0.3384, 0.061], ["Se", "8f", 0.245, 0.3195, 0.3391]], "relaxed_in": "r²SCAN", "starting_structure": "a measured one from the Crystallography Open Database"}, "ground_state": {"method": "r²SCAN", "program": "dft", "energy_above_hull_meV_per_atom": 0, "magnetic_order": "none"}, "run_times": {"this_property": ["r²SCAN relaxation in a fixed cell for the elastic constants, 9 runs (18 atoms, 64 k-points): from 14 s (5 steps) to 32 s (6 steps) on 16 vCPUs (AMD EPYC), summing to 3.0 min."]}}